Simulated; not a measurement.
{"formula": "ScMn6GaSn5", "space_group": "P-6m2", "property": "Bader charges", "method": {"name": "r²SCAN, with Bader's analysis of the density", "program": "our DFT code", "known_error": "In our tests on over 100 crystals, our DFT code's and VASP's mean charges of an element differed by 0.01 e in the median, and by about 0.3 e at most, in perchlorates, where our DFT code's match a calculation with all the electrons."}, "notes": ["Sites are numbered by element in the order of the structure's list, and are given only where an element's atoms differ by 0.05 e or more.", "A Bader charge is not an oxidation state: in a salt it's usually smaller, and in an alloy it also counts how the atoms share the space.", "Our own script averages the atoms' charges, and gives any maximum of the density on a bond between two like atoms of a non-metal or metalloid to those atoms.", "Electrons between the atoms, as in an electride, count as an atom's unless the density has a maximum there.", "The values leave out spin–orbit coupling.", "The remaining notes are on the crystal's structure and ground state.", "r²SCAN puts grey tin, the reference for Sn, about 0.1 eV per atom too far below white tin, the metal (against the real difference in Mehl et al., arXiv:2010.07168). So a metal's formation energy can be about 0.1 eV too high for each Sn atom, as our fit to measured intermetallics also finds, with a wide scatter. That changes its energy above the hull only where elemental Sn is a competing phase.", "A non-collinear magnetic order, of which none was calculated, may be lower.", "r²SCAN can give a metal moments that are too large, or that the real one lacks, and can choose the wrong order.", "r²SCAN's large moments on Mn made several metals' volumes over 5% too large in our tests."], "caution": "The crystal's structure or ground state is in some doubt; see the notes after the results.", "structure": {"cell": {"a": 5.544, "c": 8.899}, "sites": [["Sc", "1a", 0, 0, 0], ["Mn", "6n", 0.4976, 0.5024, 0.2406], ["Ga", "1c", "1/3", "2/3", 0], ["Sn", "1d", "1/3", "2/3", 0.5], ["Sn", "1e", "2/3", "1/3", 0], ["Sn", "1f", "2/3", "1/3", 0.5], ["Sn", "2g", 0, 0, 0.3311]], "relaxed_in": "r²SCAN", "starting_structure": "a calculated one, made by putting other elements into a structure from the Materials Project or the Crystallography Open Database and relaxing it with the learned potential PET-OMat"}, "values": {"mean_charges_e": {"Sc": 1.51, "Mn": 0.24, "Ga": -0.63, "Sn": -0.47}, "charges_of_unlike_sites_e": {"Sn1": -0.2, "Sn2": -0.89, "Sn3": -0.3, "Sn4": -0.47}, "mean_basin_volumes_Å3": {"Sc": 12.8, "Mn": 14.0, "Ga": 19.9, "Sn": 24.0}}, "ground_state": {"method": "r²SCAN", "program": "our DFT code", "energy_above_hull_meV_per_atom": 9, "magnetic_order": "antiferromagnetic", "kind_of_order_is_decided_in_this_method": false}, "notes_on_the_results": {"notes": ["The remaining notes are on the crystal's structure and ground state.", "The magnetic order is undecided, since the lowest states are too close to rank with confidence.", "In its magnetic order, a distortion strains the crystal by up to 0.3% and shifts atoms by up to 0.05 Å, which is averaged out in the structure that is given."]}, "run_times": {"this_property": ["Our DFT code, r²SCAN single point with Bader charges (26 atoms, 300 k-points, spin-polarised): 6.1 min on 16 vCPUs (AMD EPYC)."]}}